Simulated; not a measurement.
{"formula": "Hf4CuZn3", "space_group": "P4/mmm", "property": "plasma frequency and Fermi velocity", "method": {"name": "r²SCAN", "program": "The DFT code and BoltzTraP2 26.3.1", "known_error": "In our tests on 28 metals, its plasma frequencies missed the measured ones by 13% in the median and were mostly too high, most of all in the magnets Fe and FeSn, at 1.7 and 2.6 times the measured."}, "notes": ["BoltzTraP2 interpolated the bands from 3364 irreducible k-points. The sums over the Fermi surface are at 300 K, without spin–orbit coupling. The plasma frequency is Drude's, unscreened. All electrons are taken to have one mean free path λ, which isn't calculated. Correlations that make electrons heavier are left out.", "These are the figures of the magnetic order that is given, and can change much with that order."], "caution": "The crystal's structure or ground state is in some doubt; see the notes after the results.", "structure": {"cell": {"a": 3.263, "c": 13.1}, "sites": [["Hf", "2g", 0, 0, 0.1205], ["Hf", "2g", 0, 0, 0.3737], ["Cu", "1c", 0.5, 0.5, 0], ["Zn", "1d", 0.5, 0.5, 0.5], ["Zn", "2h", 0.5, 0.5, 0.2475]], "relaxed_in": "r²SCAN", "starting_structure": "a calculated one from the Alexandria database"}, "values": {"plasma_frequency_eV": 2.3, "rms_fermi_velocity_1e5_m_per_s": 2.46, "resistivity_times_mean_free_path_1e-16_ohm_m2": 27.8, "lowest_plasma_frequency_eV": 1.59, "highest_plasma_frequency_eV": 2.58, "resistivity_times_mean_free_path_along_best_axis_1e-16_ohm_m2": 21.7, "resistivity_times_mean_free_path_along_worst_axis_1e-16_ohm_m2": 63.4}, "ground_state": {"method": "r²SCAN", "program": "dft", "energy_above_hull_meV_per_atom": 43, "magnetic_order": "antiferromagnetic", "kind_of_order_is_decided_in_this_method": false}, "notes_on_the_results": {"notes": ["The plasma frequency is 2.58 eV in the ab plane and 1.59 along c, with a root mean square of 2.30. On their own k-mesh, these sums have 0.58 states per eV and atom at the Fermi level.", "The resistivity times λ is 21.7 × 10⁻¹⁶ Ω m² in the ab plane and 63.4 along c, with a harmonic mean of 27.8.", "The remaining notes are on the crystal's structure and ground state.", "The magnetic order is undecided, since the lowest states are too close to rank with confidence. DFT often gives a metal weak moments that the real one lacks, so this one's may not be real."]}, "run_times": {"this_property": ["r²SCAN single point with band energies, 18 runs (16 atoms, 338 k-points, spin-polarised): from 25 s (bands at 45 k-points) to 3.7 min (bands at 560 k-points) on 16 vCPUs (AMD EPYC), summing to 39 min.", "BoltzTraP2, band interpolation and Boltzmann transport, 5 runs (16 atoms): from 4 s (18 bands, 45 irreducible k-points) to 21 s (20 bands, 1,305 irreducible k-points) on 4 vCPUs (AMD EPYC), summing to 42 s.", "BoltzTraP2, band interpolation and Boltzmann transport (16 atoms, 20 bands, 3,364 irreducible k-points): 62 s on 32 vCPUs (AMD EPYC).", "Together these used 11 vCPU-hours."]}}